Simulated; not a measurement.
{"formula": "MoGe2", "space_group": "Pnma", "property": "Bader charges", "method": {"name": "r²SCAN, with Bader's analysis of the density", "program": "our DFT code", "known_error": "In our tests on over 100 crystals, our DFT code's and VASP's mean charges of an element differed by 0.01 e in the median, and by about 0.3 e at most, in perchlorates, where our DFT code's match a calculation with all the electrons."}, "notes": ["A Bader charge is not an oxidation state: in a salt it's usually smaller, and in an alloy it also counts how the atoms share the space.", "Our own script averages the atoms' charges, and gives any maximum of the density on a bond between two like atoms of a non-metal or metalloid to those atoms.", "Electrons between the atoms, as in an electride, count as an atom's unless the density has a maximum there."], "structure": {"cell": {"a": 6.349, "b": 3.462, "c": 8.575}, "sites": [["Mo", "4c", 0.2498, 0.25, 0.1711], ["Ge", "4c", 0.0633, 0.25, 0.8685], ["Ge", "4c", 0.1353, 0.25, 0.4597]], "relaxed_in": "r²SCAN", "starting_structure": "a measured one from the Crystallography Open Database"}, "values": {"mean_charges_e": {"Mo": 0.44, "Ge": -0.22}, "mean_basin_volumes_Å3": {"Mo": 15.3, "Ge": 15.9}}, "ground_state": {"method": "r²SCAN", "program": "our DFT code", "energy_above_hull_meV_per_atom": 0, "magnetic_order": "none"}, "run_times": {"this_property": ["Our DFT code, r²SCAN single point with Bader charges (12 atoms, 490 k-points): 8 s on 16 vCPUs (AMD EPYC)."]}}